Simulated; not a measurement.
{"formula": "HfV2O6", "space_group": "C2/m", "property": "orbital make-up of the electronic states", "method": {"name": "r²SCAN+U (U = 1 eV on V), with Löwdin's projections of the states", "program": "our DFT code", "known_error": "In our tests on eleven compounds of Cr to Ni, VASP's U, which acts on other orbitals than our DFT code's, gave the d states 1 to 9 points more of the valence edge, in one made the lowest empty state another band's, and moved the d states' centre up by up to 0.4 eV and the anion's p down by up to 0.6 in the five where those were compared, while another choice of orbitals often changes a share by 10 to 60% of itself."}, "notes": ["Our DFT code projects the states on free atoms' orbitals, made orthogonal by Löwdin's method, and our own script averages over energy, so counts and shares are approximate.", "A shell's centre is the mean energy of the middle 80% of its filled states, over all its element's atoms, and its marks are the means around their 10% and 90% points. Its count includes its share of the bonds, so a formally empty shell has one too.", "What a shell has below the lowest energy that is counted, as in the 2s bands of N, O and F, is left out, so its count can be short.", "Energies are from the valence-band top, and states are counted down to −12 eV. A shell may have gaps between its marks, so its centre is a mean and needn't be a level. Weight in a distant band can pull a mark far out, and the centre too.", "The U lowers the filled states of the shell that it acts on and raises the empty ones, so these figures depend on its size.", "The shares of the highest filled and the lowest empty state are means over any states that are degenerate with them. Those within 0.3 eV can differ, since a flatter band nearby can outweigh that state.", "The rest of the states lies in shells that aren't named, such as most elements' outer s, or in no orbital, as between the atoms. Most metals' empty p shells aren't projected on, so their neighbours' counts and shares take in part of that weight.", "These states are calculated without spin–orbit coupling, which would split Hf 5d.", "The remaining notes are on the crystal's structure and ground state.", "r²SCAN+U can choose the wrong magnetic order, or give one to a crystal that really has none.", "A U can give moments to a compound with one d electron that really has none, as it does the metal SrVO₃, and VO₂, whose ions really pair."], "caution": "The crystal's structure or ground state is in some doubt; see the notes after the results.", "structure": {"cell": {"a": 10.33, "b": 3.385, "c": 7.069, "beta": 97.7}, "sites": [["Hf", "2a", 0, 0, 0], ["V", "4i", 0.2534, 0, 0.677], ["O", "4i", 0.1188, 0, 0.7857], ["O", "4i", 0.1926, 0, 0.4003], ["O", "4i", 0.397, 0, 0.8784]], "relaxed_in": "r²SCAN+U (U = 1 eV on V)", "starting_structure": "a calculated one from the Alexandria database"}, "values": {"filled_shells": {"Hf 5d": {"electrons_per_atom": 1.6, "centre_eV": -5.1, "lower_mark_eV": -6.3, "upper_mark_eV": -3.3}, "V 3d": {"electrons_per_atom": 3.0, "centre_eV": -3.93, "lower_mark_eV": -6.3, "upper_mark_eV": -0.3}, "O 2p": {"electrons_per_atom": 4.9, "centre_eV": -4.28, "lower_mark_eV": -6.2, "upper_mark_eV": -2.6}}, "shares_within_0.3_eV_of_the_valence_band_top_percent": {"V 3d": 74, "O 2p": 23, "Hf 5d": 1, "the rest": 2}, "shares_within_0.3_eV_of_the_conduction_band_bottom_percent": {"V 3d": 70, "O 2p": 16, "Hf 5d": 9, "the rest": 4}, "shares_of_the_highest_filled_state_percent": {"V 3d": 71, "O 2p": 26, "the rest": 2}, "shares_of_the_lowest_empty_state_percent": {"V 3d": 72, "O 2p": 14, "Hf 5d": 8, "the rest": 6}}, "ground_state": {"method": "r²SCAN+U", "program": "our DFT code", "energy_above_hull_meV_per_atom": 53, "magnetic_order": "antiferromagnetic"}, "notes_on_the_results": {"notes": ["The remaining notes are on the crystal's structure and ground state.", "The electrons with a U may settle in several states, and this is the lowest that a search found in this cell."]}, "run_times": {"this_property": ["Our DFT code, r²SCAN+U single point with density of states (18 atoms, 192 k-points, 1,156-point k-mesh for the density of states, spin-polarised): 62 s on 16 vCPUs (AMD EPYC)."]}}